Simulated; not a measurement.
{"material": "amorphous SiO₂/largely crystalline HfO₂ with an oxide layer of Sr", "family": "dipole layers between amorphous silica and largely crystalline hafnia", "design": {"dopant": "Sr", "codopant": null, "share": 50}, "added_cations_1e14_per_cm2": {"Sr": 7.26}, "method": "Learned potentials made this structure. NEP89 quenched the two films, and PET-MAD relaxed them, and then, with every mass set to 25 u, melted the middle of the stack at 5000 K, held it at 3200 K for 4.5 ps, cooled it to 1400 K in 9 ps and then to 100 K, and relaxed it. r²SCAN at 500 eV (PAW, Γ point, dipole correction) then relaxed it for up to 12 steps, towards 0.12 eV/Å. Atoms tagged 0 stayed where the potentials put them, and those tagged 2 moved as one body. The undoped stacks' and crystalline oxides' values were calculated beforehand in the DFT code, with the same PAW files. A threshold shift is the vacuum step of a blank, which is the same stack with a layer of HfO₂, less this stack's.", "check_against_measurements": "This method missed its check: for six elements, differences between mean shifts were 0.32 V off, where 0.25 was allowed and predicting no change gives 0.44. That supports a large change's direction, and not its size. The other quantities are unchecked. Measured with Sr alone, in other stacks: the most negative of five caps of unknown dose (Kirsch et al., Applied Physics Letters, 2008), whose shifts were 0.25 to 0.6 V in size (Sivasubramani et al., VLSI Symposium 2007).", "limits": "There is no silicon channel, gate metal or fixed charge, and the layer was put at the interface by hand. The potentials have no explicit long-range electrostatics. PET-MAD's energies favour large dipoles more than r²SCAN's do, so it probably exaggerates differences between layers. The slab's free faces can set its gap. The melt's height is fixed by an assumed volume for each oxide, which the added thickness mostly repeats.", "note": "This is one small glass. Its step scatters from glass to glass by 0.6 to 1.2 V, depending on the layer, so only the mean of many is a prediction. A state's shares are as the DFT code divides it among the atoms, and another division would give other shares.", "zero_of_the_shifts": "The blank only adds HfO₂ to HfO₂, which should shift nothing, yet its vacuum step lies 0.26 ± 0.05 V from that of the stack with no layer, for an unknown cause. So the zero of these shifts is unsure by about that much, and those from the blank were mostly more negative than the measured ones.", "threshold_shift_of_all_cells_V": {"mean": -1.185, "standard_error": 0.085, "cells": 127, "mean_from_the_stack_with_no_layer": -0.909}, "r2SCAN": {"vacuum_step_hafnia_less_silica_eV": 1.214, "slab_gap_eV": 2.85, "highest_filled_state_shares": {"O": 0.95, "Si": 0.0, "Hf": 0.03, "Sr": 0.02}, "lowest_empty_state_shares": {"O": 0.7, "Si": 0.22, "Hf": 0.01, "Sr": 0.08}, "threshold_shift_V": -2.385, "largest_force_left_eV_per_angstrom": 0.111, "dopants": {"Sr": {"effective_coordination_number": 5.35, "oxygen_bond_angstrom": 2.527, "share_of_its_oxygens_on_Si": 0.42, "share_of_its_oxygens_on_Hf": 0.65}}, "Si_O_Si_bridges": 45, "oxygens_on_one_Si": 7, "O_O_bonds": 0}, "structure_from_the_learned_potentials": {"cell_angstrom": [10.5, 10.5, 29.0], "elements": "O O O O O Si Si O O O O O O O Si O O Si O O O Si Si Si Si O O Si O O O Si O Si O O O O O O O Si O O O Si O Si O O Si Si O O Si O Si O O Si Si O O O Si O Si O O Si O Si Hf Hf Hf Hf Hf O O O O Hf O O Hf O Hf Hf Hf O O O O Hf O Hf O O O O O O O O O O O O O O O Hf Hf O Hf O Hf O O O Hf O Hf O O O O Hf O Hf O Hf Hf Hf O O O O O O O O O Hf Sr O Sr O Sr Sr O Sr O O Sr O Sr Sr O O", "tags": "1110111100111110000111101000101100000110110110000100000100101100011000012121212121222121221112221112222122112112122122121111221111112122122122111111111111111111", "positions_angstrom": [[4.236, 8.532, 12.742], [2.754, 7.771, 10.608], [2.136, 4.749, 10.193], [6.349, 4.383, 5.853], [6.915, 8.863, 9.529], [3.729, 7.303, 11.87], [2.187, 4.792, 11.845], [5.057, 6.487, 11.348], [3.03, 7.819, 6.205], [0.044, 4.913, 8.583], [9.997, 0.38, 9.955], [7.023, 4.642, 11.39], [7.646, 9.698, 11.897], [7.325, 3.333, 13.438], [1.842, 0.483, 11.838], [4.617, 9.996, 6.374], [5.6, 1.878, 5.859], [1.66, 4.864, 8.64], [2.139, 3.711, 7.607], [2.764, 6.186, 12.526], [7.693, 7.117, 11.38], [8.175, 3.922, 14.716], [2.474, 8.93, 9.537], [7.954, 4.515, 6.117], [6.521, 6.06, 10.842], [3.749, 8.804, 8.554], [10.024, 2.492, 7.539], [2.183, 3.877, 5.986], [6.717, 2.639, 10.062], [4.959, 3.397, 7.932], [1.369, 9.885, 12.881], [7.087, 2.991, 11.768], [3.728, 3.622, 5.556], [8.817, 10.15, 6.253], [9.662, 0.844, 5.522], [1.021, 2.878, 5.391], [1.15, 9.013, 8.552], [9.3, 2.755, 14.968], [6.484, 6.308, 9.24], [2.187, 6.271, 8.044], [0.818, 4.6, 12.604], [4.098, 2.415, 11.737], [5.723, 0.973, 8.332], [9.482, 8.457, 10.078], [2.388, 10.304, 10.417], [6.803, 7.678, 8.404], [1.872, 5.429, 5.578], [10.202, 9.527, 9.036], [5.679, 7.827, 7.235], [3.259, 1.161, 12.346], [5.149, 3.364, 6.305], [10.038, 2.383, 5.911], [9.385, 9.998, 7.754], [8.171, 4.303, 7.732], [5.798, 0.552, 6.75], [4.168, 2.187, 10.12], [9.48, 3.697, 8.481], [8.848, 3.365, 5.371], [0.713, 1.664, 11.652], [4.233, 8.568, 7.04], [8.004, 8.636, 10.793], [9.54, 3.067, 9.955], [7.244, 10.468, 6.37], [8.555, 5.945, 5.6], [9.135, 7.288, 6.32], [5.632, 2.142, 12.245], [5.452, 2.392, 9.109], [8.223, 7.359, 7.679], [0.26, 7.228, 6.498], [1.817, 6.752, 6.533], [8.934, 8.699, 5.518], [9.776, 1.728, 10.838], [0.933, 1.313, 23.193], [9.997, 4.633, 19.335], [3.528, 3.064, 22.108], [10.168, 8.462, 19.417], [8.776, 6.563, 22.085], [3.684, 2.905, 19.976], [2.411, 4.812, 21.812], [7.005, 1.278, 16.405], [7.656, 4.814, 21.8], [0.208, 1.981, 16.298], [4.898, 3.068, 23.581], [7.34, 10.058, 23.618], [6.192, 1.312, 23.204], [8.972, 10.11, 20.0], [3.528, 6.565, 22.105], [7.962, 2.906, 17.678], [8.774, 10.063, 22.084], [2.085, 3.061, 23.629], [9.482, 6.582, 19.9], [10.003, 3.508, 17.414], [3.929, 8.495, 17.878], [6.193, 4.813, 23.201], [10.143, 3.063, 23.56], [0.937, 4.811, 23.195], [3.724, 10.103, 19.944], [1.395, 8.039, 18.334], [1.916, 3.03, 16.147], [4.938, 1.32, 21.623], [4.938, 8.314, 21.621], [7.342, 6.563, 23.616], [2.083, 6.564, 23.622], [6.188, 10.167, 18.949], [7.657, 8.313, 21.797], [10.185, 1.317, 21.603], [8.876, 2.89, 19.907], [6.393, 7.207, 18.64], [10.186, 8.317, 21.605], [0.217, 7.57, 14.541], [1.228, 1.254, 17.928], [6.194, 8.311, 23.2], [0.943, 9.332, 14.777], [7.341, 3.064, 23.618], [0.937, 8.314, 23.192], [3.842, 6.718, 19.889], [3.526, 10.066, 22.104], [4.897, 10.066, 23.576], [6.208, 2.655, 18.643], [2.082, 10.064, 23.625], [2.424, 9.956, 18.225], [9.078, 8.678, 17.748], [4.938, 1.331, 19.473], [3.747, 1.324, 17.862], [10.144, 6.564, 23.559], [4.897, 6.565, 23.581], [8.836, 5.376, 14.572], [5.132, 8.362, 19.475], [0.919, 3.053, 19.751], [2.824, 6.51, 18.022], [8.134, 4.825, 18.408], [2.375, 3.206, 18.351], [8.774, 3.064, 22.085], [10.307, 1.267, 19.521], [2.41, 1.316, 21.81], [10.185, 4.812, 21.607], [9.122, 1.137, 17.776], [2.412, 8.317, 21.812], [4.936, 4.818, 21.622], [1.291, 5.186, 18.325], [10.141, 10.069, 23.558], [7.656, 1.313, 21.806], [6.852, 8.987, 16.032], [7.591, 10.086, 17.496], [4.447, 8.461, 15.509], [3.82, 4.574, 17.819], [1.148, 5.283, 15.275], [7.154, 3.966, 16.01], [5.292, 10.14, 11.2], [7.966, 6.733, 16.833], [2.345, 9.757, 16.078], [8.022, 0.688, 14.182], [0.996, 10.078, 19.696], [8.441, 1.9, 11.793], [5.772, 4.962, 19.412], [3.425, 3.765, 12.222], [4.914, 2.795, 16.25], [9.764, 6.405, 12.684], [10.163, 0.224, 15.24], [2.958, 6.632, 16.067]]}, "structure_after_r2SCAN": {"cell_angstrom": [10.5, 10.5, 29.0], "elements": "O O O O O Si Si O O O O O O O Si O O Si O O O Si Si Si Si O O Si O O O Si O Si O O O O O O O Si O O O Si O Si O O Si Si O O Si O Si O O Si Si O O O Si O Si O O Si O Si Hf Hf Hf Hf Hf O O O O Hf O O Hf O Hf Hf Hf O O O O Hf O Hf O O O O O O O O O O O O O O O Hf Hf O Hf O Hf O O O Hf O Hf O O O O Hf O Hf O Hf Hf Hf O O O O O O O O O Hf Sr O Sr O Sr Sr O Sr O O Sr O Sr Sr O O", "tags": "1110111100111110000111101000101100000110110110000100000100101100011000012121212121222121221112221112222122112112122122121111221111112122122122111111111111111111", "positions_angstrom": [[4.269, 8.504, 12.601], [2.697, 7.758, 10.56], [2.19, 4.714, 10.151], [6.349, 4.383, 5.853], [6.911, 8.865, 9.504], [3.71, 7.265, 11.778], [2.22, 4.749, 11.81], [5.012, 6.419, 11.242], [3.03, 7.819, 6.205], [0.044, 4.913, 8.583], [10.025, 0.382, 9.927], [7.004, 4.597, 11.273], [7.628, 9.657, 11.864], [7.306, 3.332, 13.309], [1.862, 0.459, 11.761], [4.617, 9.996, 6.374], [5.6, 1.878, 5.859], [1.66, 4.864, 8.64], [2.139, 3.711, 7.607], [2.752, 6.165, 12.453], [7.657, 7.083, 11.321], [8.283, 3.754, 14.552], [2.471, 8.948, 9.523], [7.954, 4.515, 6.117], [6.496, 6.019, 10.781], [3.749, 8.804, 8.554], [10.024, 2.492, 7.539], [2.183, 3.877, 5.986], [6.726, 2.591, 10.013], [4.959, 3.397, 7.932], [1.382, 9.737, 12.639], [7.089, 2.942, 11.708], [3.728, 3.622, 5.556], [8.817, 10.15, 6.253], [9.662, 0.844, 5.522], [1.021, 2.878, 5.391], [1.15, 9.013, 8.552], [9.365, 2.539, 14.645], [6.474, 6.292, 9.181], [2.187, 6.271, 8.044], [0.839, 4.492, 12.502], [4.1, 2.387, 11.718], [5.723, 0.973, 8.332], [9.47, 8.447, 10.051], [2.458, 10.359, 10.323], [6.803, 7.678, 8.404], [1.872, 5.429, 5.578], [10.202, 9.527, 9.036], [5.679, 7.827, 7.235], [3.26, 1.132, 12.32], [5.149, 3.364, 6.305], [10.038, 2.383, 5.911], [9.385, 9.998, 7.754], [8.171, 4.303, 7.732], [5.798, 0.552, 6.75], [4.149, 2.191, 10.093], [9.48, 3.697, 8.481], [8.848, 3.365, 5.371], [0.743, 1.651, 11.614], [4.233, 8.568, 7.04], [7.994, 8.6, 10.771], [9.566, 3.065, 9.945], [7.244, 10.468, 6.37], [8.555, 5.945, 5.6], [9.135, 7.288, 6.32], [5.631, 2.08, 12.176], [5.436, 2.383, 9.105], [8.223, 7.359, 7.679], [0.26, 7.228, 6.498], [1.817, 6.752, 6.533], [8.934, 8.699, 5.518], [9.796, 1.718, 10.829], [1.081, 1.115, 22.826], [10.179, 4.464, 18.993], [3.676, 2.865, 21.742], [10.36, 8.27, 19.065], [8.924, 6.365, 21.718], [3.815, 2.705, 19.612], [2.559, 4.614, 21.446], [7.142, 1.119, 16.216], [7.804, 4.616, 21.434], [0.355, 1.822, 15.966], [5.046, 2.869, 23.215], [7.488, 9.859, 23.252], [6.34, 1.113, 22.838], [9.12, 9.915, 19.599], [3.676, 6.367, 21.739], [8.116, 2.711, 17.475], [8.922, 9.865, 21.717], [2.233, 2.862, 23.263], [9.687, 6.405, 19.512], [10.147, 3.363, 17.033], [4.089, 8.314, 17.541], [6.341, 4.615, 22.835], [10.291, 2.864, 23.193], [1.085, 4.612, 22.828], [3.876, 9.912, 19.579], [1.568, 7.858, 17.97], [2.061, 2.846, 15.777], [5.086, 1.121, 21.256], [5.086, 8.115, 21.255], [7.49, 6.365, 23.249], [2.231, 6.365, 23.255], [6.342, 9.986, 18.652], [7.805, 8.114, 21.431], [10.333, 1.118, 21.237], [9.042, 2.675, 19.525], [6.559, 7.078, 18.26], [10.334, 8.119, 21.238], [0.28, 7.401, 14.33], [1.394, 1.081, 17.574], [6.342, 8.112, 22.833], [1.064, 9.137, 14.552], [7.489, 2.866, 23.251], [1.085, 8.116, 22.826], [4.014, 6.526, 19.518], [3.674, 9.868, 21.738], [5.045, 9.868, 23.21], [6.338, 2.506, 18.382], [2.23, 9.866, 23.259], [2.594, 9.788, 17.891], [9.306, 8.498, 17.375], [5.09, 1.146, 19.134], [3.916, 1.149, 17.504], [10.292, 6.366, 23.193], [5.045, 6.366, 23.215], [8.975, 5.195, 14.422], [5.289, 8.196, 19.14], [1.076, 2.876, 19.383], [2.998, 6.337, 17.68], [8.304, 4.653, 18.146], [2.543, 3.015, 18.012], [8.922, 2.866, 21.718], [10.491, 1.069, 19.182], [2.558, 1.117, 21.443], [10.333, 4.613, 21.24], [9.309, 0.955, 17.439], [2.56, 8.119, 21.445], [5.084, 4.62, 21.256], [1.448, 5.015, 17.934], [10.289, 9.871, 23.192], [7.804, 1.114, 21.44], [7.116, 8.923, 15.676], [7.804, 9.904, 17.268], [4.649, 8.289, 15.252], [3.981, 4.394, 17.463], [1.176, 5.116, 15.174], [7.285, 3.818, 15.839], [5.3, 10.145, 11.16], [8.162, 6.548, 16.558], [2.527, 9.578, 15.75], [8.087, 0.4, 14.104], [1.174, 9.893, 19.354], [8.432, 1.839, 11.713], [5.931, 4.815, 19.066], [3.477, 3.758, 12.192], [5.071, 2.67, 15.954], [9.777, 6.279, 12.56], [10.307, 0.036, 14.973], [3.132, 6.457, 15.724]]}, "run_times": ["melt and quench of 2 cells with the learned potential PET-MAD, 64 runs (160 atoms): 2,060 to 5,392 s each on 4 vCPUs (AMD EPYC, Intel Xeon).", "r²SCAN relaxation, 127 runs (160 atoms): 83 to 706 s each on 16 vCPUs (AMD EPYC, Intel Xeon).", "HSE06 single point, 4 runs (160 atoms): 406 to 810 s each on 16 vCPUs (AMD EPYC, Intel Xeon)."]}